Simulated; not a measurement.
{"formula": "NaAg2TcCl8", "space_group": "P2/m", "property": "electric field gradients and quadrupole couplings", "method": {"name": "r²SCAN+rVV10", "program": "dft", "known_error": "In our tests on 74 crystals, none a known magnet or with a U, 83 quadrupole couplings lay typically 10% from the measured ones, but small ones can be far off, and in four salts with nearly degenerate d orbitals Fe's Mössbauer splittings were mostly 1.6 to 3 times too large."}, "notes": ["The gradients are for atoms at rest. Vzz is the tensor's principal value of largest size. A coupling is the size of eQVzz/h, for the isotope's tabulated quadrupole moment Q (Stone, IAEA, INDC(NDS)-0833, 2021). A site's number counts its element's sites in the structure's order.", "The gradients are those of the magnetic state, whose order, uneven filling of the orbitals or slight distortion can give a site a gradient or an asymmetry that the structure's symmetry forbids. Where it makes a site's atoms differ, the largest is given. An NQR line leaves out the hyperfine field of that order, which would split it.", "The remaining notes are on the crystal's structure and ground state.", "Without a U, r²SCAN+rVV10 can turn an insulating oxide or halide with moments into a metal.", "r²SCAN+rVV10 can give a metal moments that are too large, or that the real one lacks, and can choose the wrong order."], "caution": "Some of these results are doubtful; see the notes after them.", "values": {"sites": {"Na": {"Vzz_1e21_V_per_m2": 0.49, "asymmetry": 0.06, "isotope": "23Na", "quadrupole_coupling_size_MHz": 1.23, "highest_NQR_line_MHz": 0.616}, "Ag": {"Vzz_1e21_V_per_m2": -2.45, "asymmetry": 0.08}, "Tc": {"Vzz_1e21_V_per_m2": 4.39, "asymmetry": 0.3, "isotope": "99Tc", "quadrupole_coupling_size_MHz": 13.7, "highest_NQR_line_MHz": 2.27}, "Cl1": {"Vzz_1e21_V_per_m2": 11.9, "asymmetry": 0.85, "Vzz_axis": "at 44° to its shortest bond (to Ag)", "isotope": "35Cl", "quadrupole_coupling_size_MHz": 23.5, "highest_NQR_line_MHz": 13.1}, "Cl2": {"Vzz_1e21_V_per_m2": 10.7, "asymmetry": 0.85, "Vzz_axis": "towards a neighbouring Tc", "isotope": "35Cl", "quadrupole_coupling_size_MHz": 21.1, "highest_NQR_line_MHz": 11.7}, "Cl3": {"Vzz_1e21_V_per_m2": 13.9, "asymmetry": 0.22, "Vzz_axis": "towards a neighbouring Tc", "isotope": "35Cl", "quadrupole_coupling_size_MHz": 27.5, "highest_NQR_line_MHz": 13.9}}}, "structure": {"cell": {"a": 6.152, "b": 7.607, "c": 6.642, "beta": 114.67}, "sites": [["Na", "1a", 0, 0, 0], ["Ag", "2k", 0, 0.228, 0.5], ["Tc", "1b", 0, 0.5, 0], ["Cl", "2m", 0.2654, 0, 0.7569], ["Cl", "2n", 0.2106, 0.5, 0.7697], ["Cl", "4o", 0.2606, 0.2841, 0.2286]], "relaxed_in": "r²SCAN+rVV10", "starting_structure": "a calculated one from the Alexandria database"}, "ground_state": {"method": "r²SCAN+rVV10", "program": "dft", "energy_above_hull_meV_per_atom": 29, "magnetic_order": "antiferromagnetic"}, "notes_on_the_results": {"notes": ["By Löwdin's projections, Cl1's p orbital along the axis of Vzz holds 1.70 electrons, and the two across it 1.90 each on average; Cl2's p orbital along the axis of Vzz holds 1.66 electrons, and the two across it 1.85 each on average; Cl3's p orbital along the axis of Vzz holds 1.65 electrons, and the two across it 1.90 each on average. These counts move charge from anions to cations, so they compare only between sites with like neighbours, and to about 0.03 electron. In our tests such counts followed large changes of a gradient, but not always those of about 10%.", "At Na, Ag and Tc, a coarser mesh of k-points may change the gradient by up to a quarter, or by 0.04 × 10²¹ V/m² where it is small.", "Where the asymmetry is near 1, Vzz's sign and axis say little.", "The remaining notes are on the crystal's structure and ground state.", "The ground state's Fermi level lies about 0.2 eV below a gap of about 0.9 eV, with 2 holes between them for every 24 atoms."]}, "run_times": {"this_property": ["r²SCAN+rVV10 single point with electric field gradients, 2 runs (24 atoms, spin-polarised): 70 s (180 k-points) and 2.2 min (360 k-points) on 16 vCPUs (Intel Xeon).", "r²SCAN+rVV10 single point (24 atoms, 192 k-points, spin-polarised): 2.1 min on 16 vCPUs (Intel Xeon).", "Together these used 88 vCPU-minutes."]}}